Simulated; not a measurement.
{"formula": "K2ZnSn2Se6", "space_group": "P4/ncc", "property": "the gap and the moments in a hybrid functional", "method": {"name": "a hybrid functional, starting from the crystal as relaxed in r²SCAN+rVV10", "program": "dft", "settings": {"hybrid": "B3LYP"}, "run_in": "B3LYP", "as_run": ["The DFT code calculated the crystal as relaxed in r²SCAN+rVV10, with no atom moved, in B3LYP, which has 20% exact exchange at every range, with parameters fitted to molecules."], "in_general": "Bands and any moments are made self-consistent in the hybrid from the ground state's magnetic order, with atoms held and without spin–orbit coupling. The less a crystal screens, the more exact exchange it needs. In our tests against 125 nonmagnetic solids' measured gaps, HSE06 was mostly nearer where PBE0 gave under 5 eV, which averaged 0.5 too wide. PBE0 was nearer above. Beyond 6.5 eV both fell short. The DFT code gives the levels and the moments, and our own scripts find the band edges among them."}, "notes": ["The DFT code calculated the crystal as relaxed in r²SCAN+rVV10, with no atom moved, in B3LYP, which has 20% exact exchange at every range, with parameters fitted to molecules."], "values": {"band_gap_by_B3LYP_in_eV": 2.77}, "structure": {"origin_choice": 2, "cell": {"a": 8.144, "c": 19.582}, "sites": [["K", "4c", 0.25, 0.25, 0.0242], ["K", "4c", 0.25, 0.25, 0.324], ["Zn", "4b", 0.75, 0.25, 0], ["Sn", "8e", 0.75, 0.25, 0.1613], ["Se", "8f", 0.0838, 0.9162, 0.25], ["Se", "16g", 0.0701, 0.5924, 0.0806]], "relaxed_in": "r²SCAN+rVV10", "starting_structure": "a measured one from the Crystallography Open Database"}, "notes_on_the_results": {"notes": ["Band gap (B3LYP): 2.77 eV, indirect, from a point near k = (0.23, 0.23, 0) to Γ. At their nearest, the two edges' k-points lie 0.25 Å⁻¹ apart. The least direct gap is 2.84 eV, at Γ. r²SCAN+rVV10's own gap is 1.88 eV, and its least direct gap is 1.94 eV. Here k is in the reciprocal axes of the conventional cell."]}, "run_times": {"this_calculation": ["B3LYP single point with band energies (44 atoms, 4 k-points, bands at 5 k-points): 68 s on 32 vCPUs (AMD EPYC)."]}}